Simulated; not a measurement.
{"material": "amorphous SiO₂/largely crystalline HfO₂ with an oxide layer of 75% Ag and 25% Ti", "family": "dipole layers between amorphous silica and largely crystalline hafnia", "design": {"dopant": "Ag", "codopant": "Ti", "share": 25}, "added_cations_1e14_per_cm2": {"Ag": 5.44, "Ti": 1.81}, "method": "Learned potentials made this structure. NEP89 quenched the two films, and PET-MAD relaxed them, and then, with every mass set to 25 u, melted the middle of the stack at 5000 K, held it at 3200 K for 4.5 ps, cooled it to 1400 K in 9 ps and then to 100 K, and relaxed it. r²SCAN at 500 eV (PAW, Γ point, dipole correction) then relaxed it for up to 12 steps, towards 0.12 eV/Å. Atoms tagged 0 stayed where the potentials put them, and those tagged 2 moved as one body. The undoped stacks' and crystalline oxides' values were calculated beforehand in the DFT code, with the same PAW files. A threshold shift is the vacuum step of a blank, which is the same stack with a layer of HfO₂, less this stack's.", "check_against_measurements": "This method missed its check: for six elements, differences between mean shifts were 0.32 V off, where 0.25 was allowed and predicting no change gives 0.44. That supports a large change's direction, and not its size. The other quantities are unchecked. No measured shift was compared for Ag. Measured with Ti alone, in other stacks: about +0.25 V for 1 nm of its oxide (Maeng et al., Applied Physics Letters 96, 082905, 2010).", "limits": "There is no silicon channel, gate metal or fixed charge, and the layer was put at the interface by hand. The potentials have no explicit long-range electrostatics. PET-MAD's energies favour large dipoles more than r²SCAN's do, so it probably exaggerates differences between layers. The slab's free faces can set its gap. The melt's height is fixed by an assumed volume for each oxide, which the added thickness mostly repeats.", "note": "This is one small glass. Its step scatters from glass to glass by 0.6 to 1.2 V, depending on the layer, so only the mean of many is a prediction. A state's shares are as the DFT code divides it among the atoms, and another division would give other shares.", "zero_of_the_shifts": "The blank only adds HfO₂ to HfO₂, which should shift nothing, yet its vacuum step lies 0.26 ± 0.05 V from that of the stack with no layer, for an unknown cause. So the zero of these shifts is unsure by about that much, and those from the blank were mostly more negative than the measured ones.", "threshold_shift_of_all_cells_V": {"mean": -0.882, "standard_error": 0.079, "cells": 122, "mean_from_the_stack_with_no_layer": -0.603}, "r2SCAN": {"vacuum_step_hafnia_less_silica_eV": -0.37, "slab_gap_eV": 2.578, "highest_filled_state_shares": {"Si": 0.01, "O": 0.39, "Hf": 0.02, "Ti": 0.02, "Ag": 0.56}, "lowest_empty_state_shares": {"Si": 0.06, "O": 0.44, "Hf": 0.02, "Ti": 0.12, "Ag": 0.35}, "threshold_shift_V": -1.156, "largest_force_left_eV_per_angstrom": 0.071, "dopants": {"Ag": {"effective_coordination_number": 3.3, "oxygen_bond_angstrom": 2.269, "share_of_its_oxygens_on_Si": 0.35, "share_of_its_oxygens_on_Hf": 0.65}, "Ti": {"effective_coordination_number": 4.38, "oxygen_bond_angstrom": 1.873, "share_of_its_oxygens_on_Si": 0.33, "share_of_its_oxygens_on_Hf": 0.56}}, "Si_O_Si_bridges": 44, "oxygens_on_one_Si": 8, "O_O_bonds": 0}, "structure_from_the_learned_potentials": {"cell_angstrom": [10.5, 10.5, 29.0], "elements": "Si Si O O Si O Si O Si Si O O O O O O Si O O Si O O Si O O O O O Si O O O O Si O O Si Si O O Si O Si Si O O Si Si O O O O O O Si O O O O O O O Si O O Si O Si Si O O Si O O O Hf Hf O Hf Hf O Hf Hf O O O O O O Hf O O O O O O O O O Hf Hf O O O Hf Hf O O O Hf O O O O Hf O Hf O O Hf Hf O Hf Hf Hf Hf O O O O O Hf O Hf O O O O O Hf O O O Hf O Ti O O Ag O Ti Ag O Ag Ag Ag O Ag O", "tags": "101011110001111000100001101100000001100111100011101010011100011000010001112212221112122122111221222121121112122221211122121121211122221121211122111111111111111", "positions_angstrom": [[1.854, 5.226, 13.497], [3.743, 7.962, 6.484], [7.578, 6.716, 13.743], [6.683, 7.696, 8.379], [10.072, 4.918, 11.253], [1.351, 7.955, 9.745], [6.761, 10.048, 12.066], [2.706, 5.602, 9.529], [7.82, 4.75, 7.537], [2.595, 2.684, 7.814], [5.491, 1.182, 6.65], [3.542, 1.388, 13.787], [0.468, 4.983, 12.625], [5.959, 0.686, 12.949], [6.099, 9.936, 10.591], [7.615, 5.301, 9.056], [2.109, 6.927, 8.794], [10.08, 1.79, 8.65], [6.597, 6.803, 10.843], [6.416, 6.373, 9.264], [4.412, 10.348, 8.612], [3.906, 3.559, 8.133], [4.159, 0.345, 7.076], [7.17, 8.52, 15.969], [8.26, 0.143, 11.981], [9.396, 4.462, 7.374], [3.003, 5.123, 12.334], [4.357, 1.315, 11.045], [6.806, 7.455, 6.767], [1.114, 6.364, 7.662], [6.284, 1.548, 9.147], [2.072, 2.208, 9.25], [2.573, 7.153, 5.632], [4.028, 4.717, 9.254], [5.128, 5.672, 8.601], [0.231, 3.72, 10.338], [10.225, 7.864, 9.857], [6.64, 1.864, 7.581], [7.368, 5.939, 6.512], [5.392, 5.877, 12.816], [7.999, 7.289, 15.254], [3.104, 8.756, 19.211], [9.893, 10.354, 11.808], [9.496, 8.738, 6.839], [3.752, 9.564, 6.184], [1.523, 3.654, 7.14], [4.639, 1.641, 12.66], [0.538, 2.199, 9.881], [4.73, 4.274, 10.636], [0.493, 5.216, 5.444], [5.017, 3.239, 12.876], [6.892, 3.44, 7.304], [8.551, 4.506, 11.62], [9.544, 8.254, 8.4], [1.056, 6.641, 6.07], [9.986, 6.35, 10.429], [9.821, 8.999, 10.906], [0.166, 1.097, 11.015], [3.296, 7.754, 8.048], [2.926, 1.389, 6.923], [8.011, 1.134, 7.184], [0.054, 10.166, 13.23], [4.522, 4.653, 12.215], [10.473, 7.84, 5.887], [5.292, 7.533, 6.152], [9.605, 1.288, 7.156], [10.063, 10.273, 6.774], [5.185, 0.531, 9.867], [0.107, 3.94, 6.436], [7.954, 8.522, 6.297], [10.096, 2.412, 6.048], [6.551, 6.975, 12.49], [0.176, 0.343, 17.914], [1.759, 1.736, 16.035], [1.766, 3.822, 21.739], [8.486, 0.321, 23.121], [6.53, 2.048, 17.87], [4.484, 7.327, 21.545], [3.239, 0.324, 23.13], [5.9, 2.073, 22.02], [9.523, 7.815, 15.066], [1.47, 9.242, 18.038], [1.567, 2.031, 18.109], [9.736, 3.826, 21.535], [0.297, 2.09, 19.871], [9.735, 0.324, 21.538], [4.535, 2.077, 23.497], [5.635, 9.097, 19.878], [4.485, 0.327, 21.543], [0.652, 5.574, 22.02], [3.036, 3.411, 17.512], [8.409, 5.725, 19.249], [7.888, 0.451, 17.753], [9.734, 7.325, 21.536], [1.765, 7.325, 21.74], [5.522, 2.004, 19.687], [9.783, 2.076, 23.495], [7.343, 9.074, 23.544], [7.342, 5.569, 23.55], [6.787, 9.17, 17.961], [5.9, 9.074, 22.022], [0.019, 3.537, 17.77], [8.382, 8.852, 19.162], [2.092, 2.074, 23.556], [9.786, 7.248, 19.45], [9.305, 0.361, 19.36], [5.532, 3.976, 17.959], [2.093, 9.074, 23.555], [0.191, 5.491, 16.001], [3.237, 7.324, 23.132], [7.014, 0.323, 21.729], [4.485, 3.831, 21.545], [1.765, 0.324, 21.742], [2.732, 0.353, 17.992], [0.652, 2.073, 22.024], [5.406, 0.141, 17.861], [6.795, 5.494, 18.108], [5.729, 5.577, 19.936], [9.784, 9.07, 23.495], [8.489, 7.32, 23.122], [9.417, 3.729, 19.47], [7.342, 2.071, 23.544], [4.145, 0.29, 19.424], [4.417, 7.264, 19.49], [0.651, 9.073, 22.024], [3.354, 2.68, 15.559], [7.015, 3.824, 21.73], [1.695, 6.685, 14.178], [5.355, 2.126, 16.153], [2.989, 2.123, 19.701], [7.012, 7.321, 21.737], [3.237, 3.823, 23.131], [9.784, 5.571, 23.492], [8.488, 3.821, 23.12], [0.325, 5.532, 19.942], [0.38, 9.067, 19.892], [4.534, 5.574, 23.507], [7.919, 5.959, 16.276], [2.092, 5.574, 23.551], [4.097, 3.816, 19.365], [1.769, 8.696, 16.11], [7.984, 3.744, 17.722], [4.536, 9.076, 23.501], [5.898, 5.571, 22.028], [0.24, 7.543, 17.715], [9.356, 4.298, 16.434], [5.776, 7.28, 17.929], [3.251, 5.661, 19.244], [2.008, 10.245, 14.473], [9.096, 2.961, 15.353], [0.654, 7.279, 15.607], [7.382, 3.044, 10.556], [6.421, 8.603, 12.711], [9.964, 1.182, 14.595], [8.531, 3.689, 13.522], [1.675, 5.5, 17.745], [2.417, 4.145, 14.573], [6.283, 0.219, 15.301], [8.247, 2.093, 19.633]]}, "structure_after_r2SCAN": {"cell_angstrom": [10.5, 10.5, 29.0], "elements": "Si Si O O Si O Si O Si Si O O O O O O Si O O Si O O Si O O O O O Si O O O O Si O O Si Si O O Si O Si Si O O Si Si O O O O O O Si O O O O O O O Si O O Si O Si Si O O Si O O O Hf Hf O Hf Hf O Hf Hf O O O O O O Hf O O O O O O O O O Hf Hf O O O Hf Hf O O O Hf O O O O Hf O Hf O O Hf Hf O Hf Hf Hf Hf O O O O O Hf O Hf O O O O O Hf O O O Hf O Ti O O Ag O Ti Ag O Ag Ag Ag O Ag O", "tags": "101011110001111000100001101100000001100111100011101010011100011000010001112212221112122122111221222121121112122221211122121121211122221121211122111111111111111", "positions_angstrom": [[1.656, 4.933, 13.473], [3.743, 7.962, 6.484], [7.334, 6.437, 13.63], [6.683, 7.696, 8.379], [9.974, 4.862, 11.192], [1.337, 7.935, 9.752], [6.744, 9.988, 12.089], [2.71, 5.608, 9.524], [7.82, 4.75, 7.537], [2.595, 2.684, 7.814], [5.491, 1.182, 6.65], [3.386, 1.157, 13.602], [0.266, 4.806, 12.609], [5.91, 0.632, 12.924], [6.153, 9.915, 10.573], [7.615, 5.301, 9.056], [2.109, 6.927, 8.794], [10.08, 1.79, 8.65], [6.509, 6.766, 10.831], [6.416, 6.373, 9.264], [4.412, 10.348, 8.612], [3.906, 3.559, 8.133], [4.159, 0.345, 7.076], [6.766, 8.078, 15.841], [8.259, 0.044, 12.083], [9.396, 4.462, 7.374], [2.791, 4.84, 12.295], [4.348, 1.271, 10.994], [6.806, 7.455, 6.767], [1.114, 6.364, 7.662], [6.284, 1.548, 9.147], [2.072, 2.208, 9.25], [2.573, 7.153, 5.632], [4.028, 4.717, 9.254], [5.128, 5.672, 8.601], [0.192, 3.707, 10.277], [10.208, 7.839, 9.854], [6.64, 1.864, 7.581], [7.368, 5.939, 6.512], [5.067, 5.908, 12.709], [7.693, 6.914, 15.169], [2.682, 8.276, 19.064], [9.894, 10.297, 11.81], [9.496, 8.738, 6.839], [3.752, 9.564, 6.184], [1.523, 3.654, 7.14], [4.571, 1.55, 12.619], [0.533, 2.178, 9.888], [4.674, 4.211, 10.631], [0.493, 5.216, 5.444], [4.886, 3.154, 12.885], [6.892, 3.44, 7.304], [8.439, 4.469, 11.492], [9.544, 8.254, 8.4], [1.056, 6.641, 6.07], [9.958, 6.326, 10.422], [9.76, 8.996, 10.844], [0.12, 1.084, 11.019], [3.296, 7.754, 8.048], [2.926, 1.389, 6.923], [8.011, 1.134, 7.184], [0.164, 10.006, 13.146], [4.35, 4.546, 12.199], [10.473, 7.84, 5.887], [5.292, 7.533, 6.152], [9.605, 1.288, 7.156], [10.063, 10.273, 6.774], [5.21, 0.494, 9.862], [0.107, 3.94, 6.436], [7.954, 8.522, 6.297], [10.096, 2.412, 6.048], [6.336, 6.902, 12.45], [-0.239, -0.142, 17.72], [1.441, 1.276, 15.839], [1.299, 3.302, 21.542], [8.019, -0.2, 22.924], [6.149, 1.558, 17.731], [4.017, 6.806, 21.348], [2.772, -0.197, 22.933], [5.433, 1.552, 21.823], [9.198, 7.497, 15.006], [1.062, 8.769, 17.899], [1.157, 1.545, 17.938], [9.27, 3.305, 21.338], [-0.144, 1.588, 19.667], [9.268, -0.197, 21.341], [4.068, 1.556, 23.3], [5.207, 8.578, 19.69], [4.018, -0.194, 21.346], [0.186, 5.053, 21.823], [2.635, 2.935, 17.374], [7.972, 5.243, 19.058], [7.468, -0.066, 17.592], [9.267, 6.804, 21.338], [1.298, 6.804, 21.543], [5.097, 1.514, 19.523], [9.316, 1.555, 23.298], [6.876, 8.554, 23.347], [6.876, 5.048, 23.352], [6.351, 8.669, 17.824], [5.433, 8.553, 21.825], [-0.385, 3.048, 17.544], [7.964, 8.323, 18.967], [1.625, 1.553, 23.359], [9.368, 6.738, 19.261], [8.882, -0.134, 19.158], [5.132, 3.477, 17.777], [1.626, 8.553, 23.358], [-0.224, 5.042, 15.714], [2.77, 6.803, 22.935], [6.548, -0.198, 21.532], [4.018, 3.31, 21.348], [1.298, -0.197, 21.545], [2.312, -0.13, 17.818], [0.185, 1.552, 21.827], [4.989, -0.337, 17.7], [6.368, 5.014, 17.909], [5.292, 5.071, 19.735], [9.317, 8.549, 23.298], [8.022, 6.799, 22.924], [9.001, 3.254, 19.253], [6.875, 1.55, 23.346], [3.716, -0.206, 19.244], [3.972, 6.753, 19.292], [0.184, 8.552, 21.826], [3.043, 2.262, 15.439], [6.548, 3.303, 21.533], [1.549, 6.37, 14.191], [4.985, 1.635, 15.994], [2.56, 1.63, 19.529], [6.545, 6.8, 21.54], [2.77, 3.302, 22.934], [9.317, 5.05, 23.295], [8.021, 3.3, 22.922], [-0.121, 5.004, 19.732], [-0.066, 8.565, 19.704], [4.068, 5.053, 23.31], [7.572, 5.556, 16.13], [1.625, 5.053, 23.354], [3.692, 3.322, 19.194], [1.448, 8.27, 15.999], [7.584, 3.283, 17.51], [4.07, 8.555, 23.304], [5.431, 5.05, 21.831], [-0.111, 7.022, 17.542], [8.95, 3.86, 16.217], [5.328, 6.781, 17.729], [2.811, 5.16, 19.056], [2.086, 9.746, 14.424], [8.614, 2.57, 15.099], [0.317, 6.867, 15.512], [7.342, 2.968, 10.501], [6.324, 8.537, 12.709], [9.966, 0.964, 14.589], [8.362, 3.366, 13.245], [1.323, 4.978, 17.429], [2.152, 3.785, 14.496], [5.65, -0.397, 15.181], [7.813, 1.612, 19.402]]}, "run_times": ["melt and quench of 2 cells with the learned potential PET-MAD, 64 runs (159 atoms): 2,038 to 5,096 s each on 4 vCPUs (AMD EPYC, Intel Xeon).", "r²SCAN relaxation, 122 runs (159 atoms): 91 to 1,051 s each on 16 vCPUs (AMD EPYC, Intel Xeon).", "HSE06 single point, 4 runs (159 atoms): 439 to 852 s each on 16 vCPUs (AMD EPYC, Intel Xeon)."]}